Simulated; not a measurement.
{"formula": "Ca2Mg2As2O", "space_group": "I4/mmm", "property": "lattice thermal conductivity", "of": {"temperature_K": 600}, "method": {"name": "the phonons' Boltzmann equation with three-phonon, four-phonon and isotope scattering, and wave-like tunnelling between branches, on forces from r²SCAN", "program": "The DFT code, phono3py 4.13 and FourPhonon 1.3, with our own scripts for the force constants", "known_error": "In our test of r²SCAN near 300 K on 44 crystals that are bonded in three dimensions, it lay typically 13% above single crystals' measured values and 50% above polycrystals', and one in ten was off by a factor of 2."}, "notes": ["The crystal is taken as perfectly ordered, and any mixing of its elements on one kind of site, as in a solid solution, would usually lower the conductivity, and greatly if their masses differ widely.", "The conductivity is a mean over directions, for the perfect lattice as it is at 0 K, whether or not that survives to this temperature.", "The force constants were fitted to the forces in 98 randomly displaced supercells, with Born charges found by perturbation theory with r²SCAN.", "The strongest bonds set the cubic forces' share, which says little of a loosely held atom.", "The carriers' medians are weighted by the heat that each mode carries, and that of the free path needn't be the product of the other two. These medians follow whichever modes still carry the heat, so more scattering can raise them.", "Branches are counted from the lowest at each wavevector.", "The phonons' mesh has 1,350 wavevectors, and a listed mode's share of the heat is that of all its equivalent wavevectors together. The modes nearest Γ also stand for the longer waves that the mesh misses, so their shares, and those of the lowest frequencies, depend on the mesh. The four-phonon rates are sampled at random, so the lifetime and share of a mode that is scattered mostly that way can be far off.", "Tunnelling between branches is in the conductivity, and is left out of the shares of the heat and of the medians.", "Wavevectors q are in the reciprocal axes of the conventional cell.", "The remaining notes are on the crystal's structure and ground state.", "The gap in r²SCAN is typically 20 to 30% too narrow, by our tests."], "values": {"conductivity_W_per_m_K": 3.6, "conductivity_by_axis_W_per_m_K": {"a": 4.3, "b": 4.3, "c": 2.3}, "isotopically_pure_conductivity_W_per_m_K": 3.6, "conductivity_in_100_nm_grains_W_per_m_K": 3.1, "conductivity_by_axis_within_one_100_nm_grain_W_per_m_K": {"a": 3.7, "b": 3.7, "c": 1.8}, "frequency_below_which_heat_is_carried_in_100_nm_grains_cm-1": {"50%": 100, "90%": 203}, "percent_of_heat_by_the_lowest_three_branches_in_100_nm_grains": 66, "lattice_thermal_diffusivity_mm2_per_s": 1.7, "isochoric_heat_capacity_MJ_per_m3_K": 2.12, "heat_carriers": {"median_free_path_nm": 12, "median_speed_km_per_s": 3.3, "median_lifetime_ps": 3.5, "percent_of_heat_capacity_that_carries_half_the_heat": 2.0}, "frequency_below_which_heat_is_carried_cm-1": {"50%": 91, "90%": 193}, "percent_of_heat_by_frequency_cm-1": {"0 to 50": 20, "50 to 100": 35, "100 to 150": 26, "150 to 200": 10, "200 to 250": 3, "250 to 300": 3, "over 300": 3}, "percent_of_heat_by_branch": {"1": 23, "2": 26, "3": 23, "4": 5, "5": 5, "6": 2, "7 to 21": 18}, "modes_that_carry_the_most_heat": [{"branch": 1, "at": "q = (1/15, 0, 0)", "equivalent_wavevectors": 4, "frequency_cm-1": 19, "speed_km_per_s": 3.5, "lifetime_ps": 50, "percent_of_heat": 2.7}, {"branch": 3, "at": "q = (1/15, 0, 1/3)", "equivalent_wavevectors": 8, "frequency_cm-1": 53, "speed_km_per_s": 5.5, "lifetime_ps": 6.9, "percent_of_heat": 2.1}, {"branch": 3, "at": "q = (2/15, 1/15, 1/3)", "equivalent_wavevectors": 16, "frequency_cm-1": 83, "speed_km_per_s": 5.5, "lifetime_ps": 5.0, "percent_of_heat": 2.0}, {"branch": 3, "at": "q = (1/15, 1/15, 1/3)", "equivalent_wavevectors": 8, "frequency_cm-1": 62, "speed_km_per_s": 5.6, "lifetime_ps": 7.6, "percent_of_heat": 2.0}, {"branch": 2, "at": "q = (1/15, 0, 1/3)", "equivalent_wavevectors": 8, "frequency_cm-1": 35, "speed_km_per_s": 3.9, "lifetime_ps": 13, "percent_of_heat": 2.0}, {"branch": 3, "at": "q = (1/15, 0, 0)", "equivalent_wavevectors": 4, "frequency_cm-1": 32, "speed_km_per_s": 6.1, "lifetime_ps": 10, "percent_of_heat": 1.6}, {"branch": 2, "at": "q = (1/15, 0, 0)", "equivalent_wavevectors": 4, "frequency_cm-1": 24, "speed_km_per_s": 4.5, "lifetime_ps": 16, "percent_of_heat": 1.4}, {"branch": 3, "at": "q = (1/15, 1/15, 0)", "equivalent_wavevectors": 4, "frequency_cm-1": 50, "speed_km_per_s": 6.5, "lifetime_ps": 8.3, "percent_of_heat": 1.4}], "heat_capacity_weighted_anharmonic_linewidth_percent_of_frequency": 3.5, "that_linewidth_without_four_phonon_scattering_percent": 2.3, "cubic_forces_at_classical_thermal_displacements_percent_of_harmonic": 21, "four_phonon_percent_of_heat_carrying_phonons_scattering": 16, "tunnelling_percent_of_conductivity": 9}, "structure": {"cell": {"a": 4.208, "c": 14.993}, "sites": [["Ca", "4e", 0, 0, 0.1655], ["Mg", "4c", 0, 0.5, 0], ["As", "4e", 0, 0, 0.3698], ["O", "2a", 0, 0, 0]], "relaxed_in": "r²SCAN", "starting_structure": "a calculated one, made by putting other elements into a structure from the Materials Project or the Crystallography Open Database and relaxing it with the learned potential PET-OMat"}, "ground_state": {"method": "r²SCAN", "program": "dft", "energy_above_hull_meV_per_atom": 12, "magnetic_order": "none"}, "notes_on_the_results": {"notes": ["The conductivity would be 23% higher without four-phonon scattering, and unchanged in the relaxation-time approximation.", "Our own correction for the longest sound waves, which phono3py's mesh samples poorly, gives 8% of the conductivity.", "The grains' walls are taken to scatter every phonon. The conductivity in grains includes 0.33 W/(m K) of tunnelling, which was calculated again with the walls' scattering added to the modes' widths. The values by axis within one grain include tunnelling.", "Tunnelling isn't calculated again for the mean values without four-phonon scattering and with one isotope of each element, but is held at 0.33 W/(m K).", "By the fitted force constants, the lowest optical mode at Γ is 113 cm⁻¹, moving the atoms mostly perpendicular to c, with 80% of its kinetic energy on As and 20% on Ca; and the lowest mode of the waves that double the cell, at the zone-boundary point q = (0, 0, 1), is 61 cm⁻¹, moving the atoms mostly perpendicular to c, with 55% of its kinetic energy on As, 22% on Mg and 18% on Ca. A mode can be low because its atoms are heavy, so these shares needn't show which atom is held most loosely.", "A separate calculation of its harmonic spectrum, by frozen waves, found no imaginary mode at its own wavevectors."]}, "run_times": {"this_property": ["Drawing of randomly displaced supercells: 1 s on 4 vCPUs (Intel Xeon).", "r²SCAN single point, 98 runs: from 11 s (21 atoms, 12 k-points) to 32 s (35 atoms, 12 k-points) on 4 vCPUs (AMD EPYC), summing to 34 min.", "r²SCAN single point, 4 runs: from 10 s (21 atoms, 36 k-points) to 20 s (35 atoms, 3×3×3 k-mesh) on 16 vCPUs (AMD EPYC), summing to 60 s.", "r²SCAN DFPT permittivity and Born charges with their ground state (7 atoms, 243 k-points, 576-point k-mesh for the density and further k-points of its own for the field's response): 32 s on 16 vCPUs (AMD EPYC).", "phono3py and FourPhonon, phonon Boltzmann transport with three-phonon scattering and randomly sampled four-phonon processes, after a fit of force constants to given forces (7 atoms, 1,350 three-phonon q-points): 2.7 min on 16 vCPUs (AMD EPYC).", "Together these used 3.4 vCPU-hours."]}}